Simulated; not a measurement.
{"formula": "Ca4P2O", "space_group": "I4/mmm", "property": "orbital make-up of the electronic states", "method": {"name": "r²SCAN, with Löwdin's projections of the states", "program": "our DFT code", "known_error": "In our tests on 61 crystals, our DFT code and VASP agreed within 0.05 eV on a centre and 1 point on a share nine times in ten, but another choice of orbitals often changes a share by 10 to 60% of itself, and typically moves a centre by 0.1 eV, or by 0.3 for an early metal's d and 0.7 for a metal's p."}, "notes": ["Our DFT code projects the states on free atoms' orbitals, made orthogonal by Löwdin's method, and our own script averages over energy, so counts and shares are approximate.", "A shell's centre is the mean energy of the middle 80% of its filled states, over all its element's atoms, and its marks are the means around their 10% and 90% points. Its count includes its share of the bonds, so a formally empty shell has one too.", "What a shell has below the lowest energy that is counted, as in the 2s bands of N, O and F, is left out, so its count can be short.", "Energies are from the valence-band top, and states are counted down to −12 eV. A shell may have gaps between its marks, so its centre is a mean and needn't be a level. Weight in a distant band can pull a mark far out, and the centre too.", "The shares of the highest filled and the lowest empty state are means over any states that are degenerate with them. Those within 0.3 eV can differ, since a flatter band nearby can outweigh that state.", "The rest of the states lies in shells that aren't named, such as most elements' outer s, or in no orbital, as between the atoms. Most metals' empty p shells aren't projected on, so their neighbours' counts and shares take in part of that weight.", "The empty d shell of Ca is projected on for the shares, and not for the counts.", "The d shell of Ca is wide enough to take in part of the neighbours' states, so its weight in the filled states can be too high.", "The remaining notes are on the crystal's structure and ground state.", "The gap in r²SCAN is typically 20 to 30% too narrow, by our tests."], "values": {"filled_shells": {"P 3p": {"electrons_per_atom": 5.0, "centre_eV": -1.22, "lower_mark_eV": -2.1, "upper_mark_eV": -0.5}, "O 2p": {"electrons_per_atom": 5.4, "centre_eV": -3.69, "lower_mark_eV": -4.2, "upper_mark_eV": -2.7}}, "shares_within_0.3_eV_of_the_valence_band_top_percent": {"P 3p": 82, "Ca 3d": 11, "O 2p": 4, "the rest": 3}, "shares_within_0.3_eV_of_the_conduction_band_bottom_percent": {"Ca 3d": 88, "P 3p": 4, "the rest": 9}, "shares_of_the_highest_filled_state_percent": {"P 3p": 82, "Ca 3d": 9, "O 2p": 5, "the rest": 3}, "shares_of_the_lowest_empty_state_percent": {"Ca 3d": 91, "the rest": 9}}, "structure": {"cell": {"a": 4.486, "c": 15.042}, "sites": [["Ca", "4c", 0, 0.5, 0], ["Ca", "4e", 0, 0, 0.1732], ["P", "4e", 0, 0, 0.3639], ["O", "2a", 0, 0, 0]], "relaxed_in": "r²SCAN", "starting_structure": "a calculated one from the Materials Project"}, "ground_state": {"method": "r²SCAN", "program": "our DFT code", "energy_above_hull_meV_per_atom": 0, "magnetic_order": "none"}, "run_times": {"this_property": ["Our DFT code, r²SCAN single point with density of states, 2 runs (7 atoms, 6×6×6 k-mesh, 13×13×13 k-mesh for the density of states): 8 to 11 s each on 16 vCPUs (AMD EPYC).", "Of these, the runs added for the analysis of the shells used 2.1 vCPU-minutes.", "Of these, the runs added for the analysis of the band edges used 2.9 vCPU-minutes."]}}